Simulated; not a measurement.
{"formula": "CoPa6Br15", "space_group": "Im-3m", "property": "electric field gradients and quadrupole couplings", "method": {"name": "r²SCAN+U+rVV10 (U = 2.3 eV on Co)", "program": "dft", "known_error": "In our tests on 74 crystals, none a known magnet or with a U, 83 quadrupole couplings lay typically 10% from the measured ones, but small ones can be far off, and in four salts with nearly degenerate d orbitals Fe's Mössbauer splittings were mostly 1.6 to 3 times too large."}, "notes": ["The gradients are for atoms at rest. Vzz is the tensor's principal value of largest size. A coupling is the size of eQVzz/h, for the isotope's tabulated quadrupole moment Q (Stone, IAEA, INDC(NDS)-0833, 2021). A site's number counts its element's sites in the structure's order.", "Spin–orbit coupling is left out, which can move the gradients at and beside Pa. In our tests it moved some heavy elements' by next to nothing, and Bi's in Bi₂Se₃ by over half.", "The remaining notes are on the crystal's structure and ground state.", "Few compounds of Pa have been made, so a missing competing phase is likelier than usual.", "A partly filled 5f shell has several states in r²SCAN, and a calculation can end in one that is up to 0.1 eV per atom above the lowest, with another gap and another ranking of the magnetic orders.", "r²SCAN puts the filled 5f levels of protactinium too high and the empty ones too low, so the real gap may be much wider than r²SCAN's, as it was by 1.5 to 2 eV in our tests of three dioxides.", "The ground state's two gaps alone don't show whether spin–orbit coupling has inverted the bands.", "With spin–orbit coupling a gap in r²SCAN+U+rVV10 is usually too narrow, unless the bands are inverted, so it needn't be nearer the real one than the gap without.", "r²SCAN+U+rVV10 can choose the wrong magnetic order, or give one to a crystal that really has none."], "caution": "The crystal's structure or ground state is in some doubt; see the notes after the results.", "values": {"sites": {"Co": {"Vzz_1e21_V_per_m2": 2.09, "asymmetry": 0.01, "isotope": "59Co", "quadrupole_coupling_size_MHz": 21.3, "highest_NQR_line_MHz": 4.56}, "Pa": {"Vzz_1e21_V_per_m2": null}, "Br1": {"Vzz_1e21_V_per_m2": 16.4, "asymmetry": 0.0, "Vzz_axis": "along ⟨100⟩ (towards a neighbouring Pa)", "isotope": "79Br", "quadrupole_coupling_size_MHz": 122, "highest_NQR_line_MHz": 61.1}, "Br2": {"Vzz_1e21_V_per_m2": -6.58, "asymmetry": 0.33, "Vzz_axis": "along ⟨100⟩", "isotope": "79Br", "quadrupole_coupling_size_MHz": 49.1, "highest_NQR_line_MHz": 25.0}}}, "structure": {"cell": {"a": 11.312}, "sites": [["Co", "2a", 0, 0, 0], ["Pa", "12e", 0.2383, 0, 0], ["Br", "6b", 0, 0.5, 0.5], ["Br", "24h", 0, 0.2547, 0.2547]], "relaxed_in": "r²SCAN+U+rVV10 (U = 2.3 eV on Co)", "starting_structure": "a calculated one from the Alexandria database"}, "ground_state": {"method": "r²SCAN+U+rVV10", "program": "dft", "energy_above_hull_meV_per_atom": 112, "magnetic_order": "antiferromagnetic", "kind_of_order_is_decided_in_this_method": false}, "notes_on_the_results": {"notes": ["In 10²¹ V/m², Vzz comes out as −8.95 (asymmetry 0.44) at Pa. That isn't given as a value, since the f shell may be partly filled, and this calculation can't be relied on for which of its orbitals are filled.", "By Löwdin's projections, Br1's p orbital along the axis of Vzz holds 1.65 electrons, and the two across it 1.84 each on average; Br2's p orbital along the axis of Vzz holds 1.80 electrons, and the two across it 1.72 each on average. These counts move charge from anions to cations, so they compare only between sites with like neighbours, and to about 0.03 electron. In our tests an imbalance of under 0.2 electron followed the gradient poorly.", "The gradients are those of the magnetic state, whose order, uneven filling of the orbitals or slight distortion can give a site a gradient or an asymmetry that the structure's symmetry forbids. Where it makes a site's atoms differ, the largest is given. Vzz runs from +15.6 to +16.4 at Br1, from −6.58 to −5.86 at Br2 and from −8.95 to −8.50 at Pa. An NQR line leaves out the hyperfine field of that order, which would split it.", "The remaining notes are on the crystal's structure and ground state.", "The lowest calculated mixture of competing phases rests on the fitted energy of Co, with which that metal's compounds are usually off by 0.1 eV for each of its atoms, and seldom by over 0.3. Alloys and other metal-rich compounds of Co are left out in r²SCAN+U+rVV10, and one of them might lower the mixture.", "The ground state's moments on protactinium are the spins alone, without the orbital moments that spin–orbit coupling brings. The real moments on protactinium, and their order, may be quite different, or they may vanish.", "The magnetic order is undecided, since a search that included doubled cells couldn't be completed, and an order in one may lie lower. Within the cell too, the runs disagree on how the lowest states rank.", "In its magnetic order, a distortion strains the crystal by up to 0.7% and shifts atoms by up to 0.03 Å, which is averaged out in the structure that is given."]}, "run_times": {"this_property": ["r²SCAN+U+rVV10 single point with electric field gradients (22 atoms, 72 k-points, spin-polarised): 10 min on 16 vCPUs (Intel Xeon).", "r²SCAN+U+rVV10 single point (22 atoms, 72 k-points, spin-polarised): 8.6 min on 16 vCPUs (Intel Xeon).", "Together these used 4.9 vCPU-hours."]}}